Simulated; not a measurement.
{"fragment": "AlCl3", "formula": "AlCl3", "covered_by": "PF3*, 3 in the cell, or 3.2 a nm²", "face": "NiAl(110)", "about": "Part of a network of reactions for the thermal atomic layer deposition of NiAl on itself. The slab was cut from the crystal at rev-vdW-DF2's lattice (a = 2.881 Å), and is 6.2 Å thick, with its lowest 50% of atoms held and Al and Ni outermost. In rev-vdW-DF2 it had the lowest surface energy of 8 endings of 5 low-index faces that aren't polar, each in its smallest cell, at chemical potentials midway between those of the film's equilibria with its two neighbouring solids. In rev-vdW-DF2's tests of this slab with Cl, CO and an adatom, a finer k-mesh than the energies' moved an energy of adsorption by up to 0.02 eV (1.2%), a wider cell (where the site was the same) by 0.01 eV (1.1%), and more held layers by 0.04 eV (2.9%), where the percentages are of those energies' mean size.", "method": "Plane-wave PAW DFT in our DFT code. rev-vdW-DF2 made the structures and vibrations, from starts that learned potentials proposed, and r²SCAN+rVV10, optB88-vdW and RPBE are single points on those structures. optB88-vdW is close kin to rev-vdW-DF2, so their agreement shows little. RPBE has no dispersion, so it binds large fragments too weakly, to the slab and to each other. A star marks what is adsorbed. Energies are electronic, with no zero-point energy unless they say so. PET-MAD ran with D3 dispersion. The slab is Al32Ni32, with its lowest 32 atoms held, in a cell of 0.94 nm² by 25 Å, with a dipole correction. Its k-mesh is 2×2 shifted for structures and 3×3 for energies, which are extrapolated from a Gaussian smearing of 0.2 eV. Each energy had a search for lower electronic states. rev-vdW-DF2's also tested for a magnet, and the other methods have spin only where it found one. In a bond or a structure the slab's atoms are marked (s) and the layer's (l), and z is from the slab's highest atom under the layer alone. Atoms count as bonded within 1.22 times the sum of their covalent radii plus 0.1 Å, and hollows of different stacking aren't told apart. Wavenumbers are with the slab held still, so by the reduced mass the stretch of a bond to one of its atoms is too low, by up to about half where that atom is much the lighter. The layer is held still too, so the stretch of a heavy atom's bond to one of its light atoms can be several times too low. The layer's copies are spectators, and whatever the equation names is added to them. Every structure has that same count, which stay whole on the slab but are arranged anew, and its energy is taken against the layer alone, as its own search arranged it, which needn't be the lowest way. What is added can squeeze the spectators into the rest of a small cell, which can cost more than on a wide face at this coverage. Only a metal atom that is added, bare or in a complex, may bond to spectators, and not if one of its ligands is their like. Any other bond to one counts as another species, and so as another step. Whether such a layer would form, or last at a process's temperature, isn't tested here.", "the_layer_alone_in_rev-vdW-DF2": {"copies_by_their_bonds": {"P to 1 Ni": 3}}, "known_errors": ["Against 9 binding energies of H, O and small molecules on Ru, Rh and Ir, derived from measurements, the mean absolute error was 0.33 eV (29% of the mean size) in rev-vdW-DF2, 0.49 (43%) in r²SCAN+rVV10, 0.33 (29%) in optB88-vdW and 0.29 (25%) in RPBE. In rev-vdW-DF2, all of them were too strong. RPBE's error is mostly that of NH₃ and two alkanes, which it binds too weakly or not at all. In rev-vdW-DF2, 7 differences between them of over 0.2 eV (0.61 on average) were 25% off, and 100% had the right sign. So rev-vdW-DF2 missed our pass mark (0.2 eV and 25%, with differences under 50% off and 85% right in sign). Trends between faces are barely tested. No measured case had a halogen, a precursor or a large ligand, or was on Mo or a compound.", "In all 26 whole reactions that were checked against tabulated enthalpies (of metal halides, carbonyls and RuO₄), all four methods put the way from the gaseous precursor to the film too far uphill, by a mean 1.6 to 1.9 eV a molecule (47% to 57% of the mean size). Their spread doesn't show this error, and how it's shared among the steps is unknown.", "That check is of clean faces. Among spectators only two values were checked, water's binding among O on Ru and CO's barrier to burning among O on Rh (with 0.44 of a layer, against the measured 0.5), and the mean absolute error was 0.18 eV (20% of the mean size) in rev-vdW-DF2, 0.33 (37%) in r²SCAN+rVV10, 0.18 (21%) in optB88-vdW and 0.27 (30%) in RPBE. These are too few for a pass.", "A lower arrangement may exist. A fragment that is no step's reactant has seldom had such a start.", "Of 161 random states and tops on covered faces, a search twice as long from another seed found one lower by over 0.1 eV for 29 (18%), by 1.12 eV at most, and only a higher one for 25. It found one for 1 of the 2 that had none.", "In 14 random cases with no spin in the narrower cells, VASP's r²SCAN+rVV10 gave the saddles' heights over their two ends within 0.008 eV of this program's on average (1.0% of their mean size), and 0.04 eV at worst."], "search": "The learned potential PET-MAD relaxed 56 starts, and then 32 changes to the lowest. The starts brought the free molecule down onto the layer or into a hole in it, or took its poses from the clean face, so a lower form may lie behind a barrier. Some were set aside, as a spectator broke up (2 starts). Another learned potential relaxed the lowest again. DFT relaxed 6 of the proposed structures.", "reaction": "AlCl3(g) → AlCl3*", "its_energy_eV": {"covered": {"rev-vdW-DF2": -1.33, "r²SCAN+rVV10": -1.64, "optB88-vdW": -1.41, "RPBE": 0.36, "range": "2.00 eV, 169% of their mean size (0.31 eV without RPBE)", "signs": "differ, but only by RPBE's"}, "clean": {"rev-vdW-DF2": -1.69, "r²SCAN+rVV10": -1.83, "optB88-vdW": -1.73, "RPBE": -0.78}}, "rise_from_the_clean_face_eV": {"rev-vdW-DF2": 0.36, "r²SCAN+rVV10": 0.19, "optB88-vdW": 0.32, "RPBE": 1.14, "range": "0.95 eV, 189% of their mean size (0.17 eV without RPBE)", "signs": "agree"}, "entrance": "PET-MAD pressed the molecule through the layer onto the slab and lifted it off in several ways, and DFT relaxed only the highest point of the lowest one or two, with the height of its centre held and springs that keep its bonds from stretching far, which can raise it. A point whose layer then moved by over 0.8 Å is passed over, so the easiest way in may be lower. It lay 4.7 Å from the slab, and at -0.36 eV against the free molecule in rev-vdW-DF2. So no clear barrier over the gas was seen, but the potential may hide one further in. The layer moved by up to 0.3 Å in that relaxation, so a point further in may lie higher.", "in_rev-vdW-DF2": {"bonded": "Al to 2 Al and 1 Ni; Cl to 1 Al (×2)", "bonded_on_the_clean_face": "Al to 2 Al and 1 Ni; Cl to 1 Al (×2)", "bonds_to_the_slab_Å": {"Al1–Ni(s)": [2.33], "Al1–Al(s)": [3.07, 3.07], "Cl2–Al(s)": [2.48], "Cl3–Al(s)": [2.48]}, "own_bonds_Å": {"Al1–Cl2": 2.26, "Al1–Cl3": 2.26, "Al1–Cl4": 2.12}, "bader_charge_e": -0.23, "bader_charges_e": {"Al1": 2.18, "Cl2": -0.81, "Cl3": -0.81, "Cl4": -0.78}, "work_function_eV": {"the_layer_alone": 5.2, "with_it": 5.52}, "wavenumbers_cm-1": "60 85 90 115 128 147 152 165 231 359 368 506", "to_the_nearest_spectators_Å": ["Cl2–P(l) 3.32", "Cl3–P(l) 3.32", "Cl4–F(l) 3.63"], "structure_Å": "Al1 0.00 0.00 2.02; Cl2 2.20 0.22 2.47; Cl3 -0.53 2.15 2.47; Cl4 -0.87 -1.23 3.51; Al(s) -0.98 2.12 0.03; Al(s) 2.33 -0.22 0.03; Ni(s) -0.18 -0.25 -0.29; P(l) 3.08 -2.95 2.03; P(l) -3.81 1.92 2.03; F(l) -1.84 -4.63 2.68"}, "run_times": ["a search for a fragment's layers with the learned potential PET-MAD (96 atoms): 1,125 s on 16 vCPUs (AMD EPYC).", "anneals by molecular dynamics, and relaxations with a learned potential, and not DFT (76 atoms): 105 s on one shared H100.", "relaxations with a learned potential, and not DFT, 2 runs (76 to 80 atoms): 1 s each on one shared H100.", "rev-vdW-DF2 relaxation of a slab in our DFT code, 11 runs (76 to 80 atoms): 41 to 228 s each on 16 vCPUs (AMD EPYC, Intel Xeon).", "rev-vdW-DF2 single point on a slab in our DFT code, with a search for lower electronic states, 6 runs (76 to 80 atoms): 14 to 354 s each on 16 vCPUs (AMD EPYC, Intel Xeon).", "a search for a fragment's poses with the learned potential PET-MAD (68 atoms): 430 s on 16 vCPUs (AMD EPYC).", "a search for a fragment's poses among spectators with the learned potential PET-MAD (80 atoms): 498 s on 16 vCPUs (AMD EPYC).", "r²SCAN+rVV10 single point on a slab in our DFT code, with a search for lower electronic states, 3 runs (76 to 80 atoms): 91 to 190 s each on 16 vCPUs (AMD EPYC, Intel Xeon).", "optB88-vdW single point on a slab in our DFT code, with a search for lower electronic states, 3 runs (76 to 80 atoms): 42 to 68 s each on 16 vCPUs (AMD EPYC, Intel Xeon).", "RPBE single point on a slab in our DFT code, with a search for lower electronic states, 3 runs (76 to 80 atoms): 26 to 64 s each on 16 vCPUs (AMD EPYC, Intel Xeon).", "rev-vdW-DF2 force constants of an adsorbate by finite differences in our DFT code (80 atoms): 525 s on 16 vCPUs (Intel Xeon).", "rev-vdW-DF2 relaxation with a molecule's height held in our DFT code, with the learned potential PET-MAD choosing the steps, 2 runs (80 atoms): 38 to 144 s each on 16 vCPUs (AMD EPYC, Intel Xeon)."]}